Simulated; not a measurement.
{"property": "how strain changes a hop's barrier", "host": "rock-salt MgO", "formula": "MgO", "defect": "an interstitial B", "symbol": "B_i", "method": "Plane-wave PAW DFT, in a supercell of 160 sites with one k-point away from Γ, Gaussian smearing of 0.01 eV and no symmetry, at 0 K and without vibrations, dispersion or spin–orbit coupling. The starts are the lowest form and the highest saddle of the lowest path for long-range travel that a search with elastic bands had found in r²SCAN, without strain and with an older build. r²SCAN relaxed the atoms to 0.005 eV/Å without strain, and to 0.01 at each strain of the series. The saddle, to twice those forces, came from a minimum-mode search that tested its curvature and order once but not its ends, and was mostly followed by relaxations across that mode and our own Newton steps along it. HSE06 and PBEsol each moved the atoms again, without strain. Each method has its own lattice and elastic constants, and its cutoff's middle is 570 eV in r²SCAN, 510 eV in HSE06 and 510 eV in PBEsol. Each relaxed cell was searched for lower electronic states, with an open shell's net spin held. A strained one starts from the unstrained structure and magnetic order, so another form may come lower under strain. Dipoles come from the stress less the perfect supercell's, averaged over the defect's own symmetry. Charged formation energies have Kumagai and Oba's correction, with r²SCAN's static permittivity and its slope in the strain. Their dipoles take the band edge's own slope, in place of the program's estimated offset. A barrier is a plain difference of energies.", "known_error": "This kind missed its check against measurements. The main methods missed five measured migration volumes, all small, by 93% of their mean size on average. Only one was in a host with a gap, germanium, where r²SCAN has the right sign but over twice the size. No saddle's anisotropy was checked. A migration volume can depend on the supercell's size, mostly in oxides and Ge. In r²SCAN a larger supercell changed 13 of 77 migration volumes by over 10% and 0.5 Å³, with a median of 19% among those. Ten of them were among the 32 in oxides, and two among the five in Ge.", "definitions": "Strain and stress are positive in tension. The conventional cell's a lies along x and its b in the plane of x and y, and tensors are listed as xx, yy, zz, yz, xz and xy. The elastic dipole is minus the formation energy's slope in the strain, with the atoms' chemical potentials fixed. The relaxation volume is that energy's slope in the pressure, where 1 Å³ is 6.24 meV/GPa. It's the crystal's change of volume at a fixed number of sites. An atom's listed neighbours are only its nearest, and may leave out bonds that are over about a tenth longer. A charged defect's values depend on where its electrons go, and have the Fermi level tied to the valence band's top unless they name the conduction band. Where a strain splits either edge, dipoles and slopes take its mean. The barrier is the saddle's energy over the lowest form's, which needn't lie beside it, and leaves out the defect's formation. The migration dipole is the saddle's less the mean over the lowest form's orientations, and a positive migration volume means that pressure raises the barrier. Under biaxial strain the crystal is a film on the named plane with a free face, and under uniaxial stress a bar along the named direction with free sides, both by linear elasticity. Slopes are for the printed orientation under each equivalent plane or direction. The series takes at each sign the one that lowers the energy most, as if the defect could turn, and does so for the form and the saddle separately, so it gives the easiest copy of this hop, which needn't be enough for long-range travel. The barrier's slopes hold only while a strain splits the lowest form's orientations by less than kT.", "notes": ["This charge needn't be the stable one at a given Fermi level.", "All the methods share a supercell and k-point that needn't have the host's symmetry. Where an unpaired electron has nearly equal orbitals to choose from, that can pick one or turn the dipole."], "host_crystal": {"space_group": "Fm-3m", "a_b_c_Å": {"r²SCAN": [4.204, 4.204, 4.204], "HSE06": [4.202, 4.202, 4.202], "PBEsol": [4.215, 4.215, 4.215]}, "volume_per_atom_Å3": {"r²SCAN": 9.29, "HSE06": 9.27, "PBEsol": 9.36}, "bulk_modulus_GPa": {"r²SCAN": 167, "HSE06": 167, "PBEsol": 157}, "elastic_constants_in_r²SCAN_GPa": {"C11": 310, "C12": 95, "C44": 157}, "band_gap_eV": {"r²SCAN": 5.69, "HSE06": 6.55, "PBEsol": 4.62}, "gap_under_pressure_meV_per_GPa": {"r²SCAN": 61.2, "HSE06": 64.5, "PBEsol": 61.0}}, "lowest_form": {"charge": -1, "net_spin_μB": 2, "structure_in_r²SCAN": {"point_group_within_0.04_Å": "3m", "in_words": "One B has 1 O at 1.36 Å and 3 Mg at 2.14 Å, and lies 0.16 Å from a site of O, which in the perfect crystal has 6 neighbours at a mean 2.10 Å. One O lies between the sites, with 1 B at 1.36 Å and 3 Mg at 1.89 Å. The largest moments, in μB, are 0.77 on B, 0.32 on O, 0.12 on Mg and 0.12 on Mg.", "nearest_atoms_Å": ["O -0.39 0.39 0.39", "B 0.39 -0.39 -0.39", "Mg -1.96 -0.36 -0.36", "Mg 0.36 1.96 -0.36", "Mg 0.36 -0.36 1.96", "Mg 0.34 -0.34 -2.53", "Mg 0.34 -2.53 -0.34", "Mg 2.53 -0.34 -0.34"]}, "Bader_charges_and_volumes_in_r²SCAN": "B -0.70 e and 13.4 Å³; O -1.75 e and 10.5 Å³; the perfect host's Mg +1.74 e and 4.4 Å³; the perfect host's O -1.74 e and 14.1 Å³", "elastic_dipole_eV": {"r²SCAN": [25.8, 25.8, 25.8, 0.3, -0.3, -0.3], "HSE06": [26.0, 26.0, 26.0, 0.4, -0.4, -0.4], "PBEsol": [24.4, 24.4, 24.4, 0.2, -0.2, -0.2]}, "relaxation_volume_Å3": {"r²SCAN": 24.8, "HSE06": 25.0, "PBEsol": 24.9}, "relaxation_volume_with_the_Fermi_level_at_the_conduction_band_Å3": {"r²SCAN": 15.0, "HSE06": 14.6, "PBEsol": 15.1}}, "saddle": {"charge": -1, "net_spin_μB": 2, "structure_in_r²SCAN": {"point_group_within_0.04_Å": "m", "in_words": "One B lies between the sites, with 2 O at 1.91 Å, 2 Mg at 1.96 to 2.01 Å and 4 Mg at 2.42 to 2.47 Å. One Mg has 2 O at 1.89 Å, 1 B at 1.96 Å, 1 O at 2.18 Å and 1 Mg at 2.59 Å, and lies 0.55 Å from a site of Mg, which in the perfect crystal has 6 neighbours at a mean 2.10 Å. The host's other largest moves are Mg by 0.44 Å, O by 0.43 Å and O by 0.43 Å. The largest moments, in μB, are 0.92 on B, 0.17 on Mg, 0.12 on O and 0.12 on O.", "nearest_atoms_Å": ["Mg 0.03 -0.69 0.69", "B -0.03 0.69 -0.69", "O -0.04 -0.36 2.55", "O -0.04 -2.56 0.36", "O -0.06 2.15 0.55", "O -0.06 -0.56 -2.14", "Mg -0.04 2.12 -2.11", "O 2.19 -0.46 0.46", "Mg 1.93 -0.28 -1.74", "Mg 1.93 1.74 0.28", "Mg -2.03 1.75 0.28", "Mg -2.03 -0.28 -1.75", "Mg -0.04 -2.52 2.52"]}, "Bader_charges_and_volumes_in_r²SCAN": "B -0.91 e and 12.7 Å³; Mg +1.67 e and 4.5 Å³", "elastic_dipole_eV": {"r²SCAN": [17.6, 33.7, 33.7, -6.9, 0.7, -0.7], "HSE06": [17.3, 34.2, 34.2, -6.3, 0.0, 0.0], "PBEsol": [16.2, 32.2, 32.2, -6.4, 0.0, 0.0]}, "relaxation_volume_Å3": {"r²SCAN": 27.2, "HSE06": 27.4, "PBEsol": 27.3}, "relaxation_volume_with_the_Fermi_level_at_the_conduction_band_Å3": {"r²SCAN": 17.4, "HSE06": 17.1, "PBEsol": 17.6}}, "hop": {"largest_moves_between_its_ends": "B by (0.0, -1.9, -1.9) Å, O by (0.7, -0.6, -0.6) Å and O by (-0.7, -0.6, -0.6) Å", "barrier_eV": {"r²SCAN": 3.06, "HSE06": 3.12, "PBEsol": 2.84}, "migration_dipole_eV": {"r²SCAN": [-8.2, 7.8, 7.8, -6.9, 0.7, -0.7], "HSE06": [-8.7, 8.2, 8.2, -6.3, 0.0, 0.0], "PBEsol": [-8.2, 7.8, 7.8, -6.4, 0.0, 0.0]}, "migration_volume_Å3": {"r²SCAN": 2.4, "HSE06": 2.5, "PBEsol": 2.5}, "slopes_of_the_barrier": {"meV_per_%_of_biaxial_strain": {"(0 0 1), (0 1 0)": {"r²SCAN": 52, "HSE06": 57, "PBEsol": 53}, "(1 0 0)": {"r²SCAN": -207, "HSE06": -220, "PBEsol": -207}}, "meV_per_%_of_strain_under_uniaxial_stress": {"[1 1 0], [1 0 -1]": {"r²SCAN": 32, "HSE06": 27, "PBEsol": 25}, "[1 -1 0], [1 0 1]": {"r²SCAN": 17, "HSE06": 27, "PBEsol": 25}, "[0 1 1]": {"r²SCAN": -26, "HSE06": -39, "PBEsol": -29}, "[0 1 -1]": {"r²SCAN": -171, "HSE06": -170, "PBEsol": -165}}}, "classical_rates_with_an_assumed_prefactor_of_1e13_per_s": {"at_400_°C": {"log10_of_hops_per_s": {"r²SCAN": -9.9, "HSE06": -10.3, "PBEsol": -8.3}, "factor_at_1_GPa_of_pressure": {"r²SCAN": 0.77, "HSE06": 0.77, "PBEsol": 0.77}, "range_of_the_methods_in_decades": 2.1}}}, "agreement_of_the_methods": "Each of the defect's volumes and slopes has 3 methods. Of the 11 that aren't close to zero, they agree on every sign, and their range is a median 4% of the largest size.", "series_in_r²SCAN": {"hydrostatic_pressure": {"volume_change_%": [-1.5, 0.0, 1.5], "pressure_GPa": [2.58, 0.0, -2.42], "lowest_form": {"mean_distance_from_B_to_its_1_nearest_O_Å": [1.36, 1.363, 1.366]}, "saddle": {"mean_distance_from_B_to_its_2_nearest_O_Å": [1.899, 1.913, 1.928]}, "barrier_eV": [3.097, 3.06, 3.023]}, "biaxial_strain_on_(0 0 1)_unless_another_is_named": {"strain_%": [-2.0, -1.0, 0.0, 1.0, 2.0], "stress_GPa": [-7.88, -3.7, 0.0, 3.26, 6.12], "volume_change_per_unit_strain": 1.39, "lowest_form": {"mean_distance_from_B_to_its_1_nearest_O_Å": [1.359, 1.361, 1.363, 1.366, 1.37]}, "saddle": {"plane": ["(0 0 1)", "(0 0 1)", null, "(1 0 0)", "(1 0 0)"], "mean_distance_from_B_to_its_2_nearest_O_Å": [1.908, 1.911, 1.913, 1.959, 1.989]}, "barrier_eV": [2.849, 2.984, 3.06, 2.86, 2.673]}, "uniaxial_stress_along_[1 1 0]_unless_another_is_named": {"strain_%": [-1.0, 0.0, 1.0], "stress_GPa": [-3.4, 0.0, 3.19], "volume_change_per_unit_strain": 0.66, "lowest_form": {"direction": ["[1 1 0]", null, "[1 -1 0]"], "mean_distance_from_B_to_its_1_nearest_O_Å": [1.362, 1.363, 1.364]}, "saddle": {"direction": ["[1 1 0]", null, "[0 1 -1]"], "mean_distance_from_B_to_its_2_nearest_O_Å": [1.907, 1.913, 1.921]}, "barrier_eV": [3.026, 3.06, 2.896]}}, "run_times": ["r²SCAN relaxation and search for lower states of the perfect supercell, in the DFT code (160 atoms): 104 s on 8 vCPUs (AMD EPYC).", "r²SCAN relaxation and search for lower states, in the DFT code (161 atoms): 482 s on 8 vCPUs (Intel Xeon).", "r²SCAN relaxations and searches for lower states under strain of the perfect supercell, in the DFT code, 6 runs (160 atoms): 143 to 279 s each on 8 vCPUs (AMD EPYC).", "r²SCAN relaxations and searches for lower states under strain, in the DFT code (161 atoms): 2,179 s on 8 vCPUs (Intel Xeon).", "r²SCAN saddle search and search for lower states, in the DFT code (161 atoms): 1,940 s on 8 vCPUs (Intel Xeon).", "r²SCAN saddle searches and searches for lower states under strain, in the DFT code (161 atoms): 2,871 s on 8 vCPUs (Intel Xeon).", "HSE06 relaxation and search for lower states of the perfect supercell, in the DFT code (160 atoms): 27 s on one H100.", "HSE06 relaxation and search for lower states, in the DFT code (161 atoms): 34 s on one H100.", "HSE06 saddle search and search for lower states, in the DFT code (161 atoms): 31 s on one H100.", "PBEsol relaxation and search for lower states of the perfect supercell, in the DFT code (160 atoms): 60 s on 8 vCPUs (AMD EPYC).", "PBEsol relaxation and search for lower states, in the DFT code (161 atoms): 421 s on 8 vCPUs (Intel Xeon).", "PBEsol saddle search and search for lower states, in the DFT code (161 atoms): 425 s on 8 vCPUs (Intel Xeon)."]}